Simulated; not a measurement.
{"formula": "La3GeS6", "space_group": "Cmc2_1", "property": "magnetic ground state among collinear orders", "method": {"name": "r²SCAN+rVV10", "program": "dft", "known_error": "On insulators without a U in our tests, it told rightly whether a magnet has a net moment or is an antiferromagnet in 124 of 135, missed measured ordered moments by 0.4 μB on average, and gave an order to 9 of 22 that really have none. Its competing phases and elements may have used one too. Put on one zero, their energies agreed within 0.13 meV per atom in nine of ten, but about one magnetic run in fifty ended in another state."}, "notes": ["The moments are spins alone, and a site's is that within a sphere whose radius is about 0.4 of its atom's shortest bond.", "A label such as S1 counts that element's sites, in the structure's order."], "caution": "Some of these results are doubtful; see the notes after them.", "values": {"magnetic_order": "antiferromagnetic", "kind_of_order_is_decided_in_this_method": true, "net_moment_μB_per_formula_unit": 0.0, "site_moments_μB": {"Ge": [0.14, -0.14], "S1": [0.12, -0.12], "S2": [0.07, -0.07], "S4": [0.05, -0.05]}, "list_of_orders": [{"order": "the ground state's order", "energy_meV_per_magnetic_atom": -8.3}, {"order": "parallel spins", "energy_meV_per_magnetic_atom": -1.9}, {"order": "no moments", "energy_meV_per_magnetic_atom": 0}]}, "structure": {"cell": {"a": 11.094, "b": 13.845, "c": 6.865}, "sites": [["La", "4a", 0, 0.1036, 0], ["La", "8b", 0.1861, 0.3989, 0.0681], ["Ge", "4a", 0, 0.3072, 0.6152], ["S", "4a", 0, 0.2814, 0.2546], ["S", "4a", 0, 0.4636, 0.7649], ["S", "8b", 0.1608, 0.0218, 0.2846], ["S", "8b", 0.1613, 0.2394, 0.7775]], "relaxed_in": "r²SCAN+rVV10", "starting_structure": "a calculated one from the Alexandria database"}, "ground_state": {"method": "r²SCAN+rVV10", "program": "dft", "energy_above_hull_meV_per_atom": 98}, "notes_on_the_results": {"notes": ["By their coarse meshes of k-points, the list's energies can be several meV off.", "Spins are parallel out to 2.50 Å, and opposed in all of the S1–S2 pairs at 3.53 Å and in all of the S2–S2 pairs at 3.58 Å.", "This is the lowest state found from eight collinear starts. The list's distances and energies, per magnetic atom, are from rougher runs with fewer k-points, on the structure relaxed from parallel spins. With the two compared states relaxed and with the full k-points, this state lies 9.2 meV per magnetic atom below the state without moments. The atoms that count as magnetic here are all of the Ge and 1/3 of the S.", "In r²SCAN+rVV10, a gap as narrow as this crystal's is often half the real one, or less."]}}